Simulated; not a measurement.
{"material": "amorphous La₇₀Hf₃₀ oxide", "nominal_atomic_percent": {"Hf": 11.32, "La": 26.42, "O": 62.26}, "how_its_cells_were_made": "The learned potential PET-MAD-S 1.6 cooled 6 melts of about 98 atoms (starting temperature 4300 to 4500 K) at 95 to 290 K/ps, with its pressure corrected to DFT's, to 45% of their starting temperature, and then to 300 K in a few ps. VASP, in r²SCAN+rVV10 without spin, then relaxed each glass's atoms and volume at 0 K. Springs kept the hot anions from pairing. So fast a quench leaves more disorder than a real glass has, and the composition may really crystallise or unmix.", "cell": "Number 1 of 6. One cell's values scatter about the glass's.", "atoms_in_the_cell": {"Hf": 11, "La": 26, "O": 61}, "structure": {"method": "A learned potential's quench, last relaxed in r²SCAN+rVV10 by our DFT code.", "cubic_cell_side_angstrom": 11.62, "positions_angstrom": {"Hf": [[7.85, 6.98, 8.99], [3.92, 5.34, 3.7], [10.05, 10.48, 1.25], [1.72, 11.11, 8.6], [3.32, 7.14, 0.57], [10.07, 10.99, 9.49], [4.52, 8.5, 3.51], [1.0, 4.81, 6.24], [7.12, 10.32, 3.39], [7.05, 5.06, 3.04], [3.74, 2.02, 2.61]], "La": [[3.5, 10.6, 0.73], [6.52, 2.35, 5.14], [6.72, 10.82, 9.1], [9.84, 2.1, 3.49], [9.23, 7.51, 3.01], [2.33, 7.86, 6.18], [0.94, 4.8, 1.83], [9.45, 5.03, 11.22], [9.07, 4.73, 6.33], [6.75, 7.96, 5.87], [1.03, 11.31, 4.62], [7.68, 2.78, 8.93], [0.57, 1.29, 0.2], [2.0, 4.95, 9.84], [5.57, 4.68, 11.44], [4.74, 4.94, 7.19], [8.65, 11.54, 6.18], [7.27, 1.24, 0.73], [6.59, 8.74, 0.48], [11.14, 2.05, 7.4], [4.43, 8.15, 9.06], [10.5, 8.5, 6.96], [0.14, 8.13, 10.81], [0.86, 8.41, 2.89], [4.36, 11.19, 6.32], [3.9, 1.75, 10.14]], "O": [[8.47, 9.38, 4.94], [0.36, 9.12, 5.26], [4.94, 2.23, 1.05], [9.5, 0.78, 1.53], [6.56, 8.13, 3.17], [6.24, 1.26, 10.16], [2.36, 0.8, 2.0], [4.51, 7.1, 4.95], [0.05, 0.71, 9.28], [11.32, 2.97, 1.79], [4.4, 1.33, 4.34], [11.22, 3.76, 5.4], [7.67, 3.21, 3.01], [1.86, 2.83, 10.93], [5.07, 6.96, 11.18], [2.71, 5.18, 5.35], [8.4, 9.57, 1.99], [2.72, 9.52, 7.71], [9.72, 3.86, 8.43], [2.89, 3.75, 2.99], [5.54, 4.49, 4.55], [6.98, 8.5, 9.8], [0.02, 9.67, 8.76], [3.12, 6.44, 7.86], [7.76, 0.47, 3.99], [6.44, 0.67, 6.88], [10.64, 8.42, 1.26], [8.16, 5.93, 1.56], [11.47, 10.69, 2.64], [11.36, 6.4, 3.15], [5.55, 9.92, 4.63], [11.17, 10.6, 11.24], [10.7, 0.65, 5.24], [1.32, 3.72, 7.79], [7.96, 3.18, 11.34], [3.04, 5.19, 0.41], [9.63, 7.09, 9.94], [8.54, 10.88, 10.91], [1.92, 8.74, 0.86], [8.67, 7.03, 7.12], [3.58, 0.47, 8.32], [2.29, 11.51, 10.6], [4.99, 10.04, 10.68], [0.15, 5.65, 11.37], [2.9, 6.88, 2.75], [8.05, 5.99, 4.48], [0.27, 6.55, 6.76], [2.9, 9.53, 4.19], [2.42, 7.35, 10.38], [5.29, 5.47, 2.13], [6.86, 3.94, 7.05], [7.39, 5.34, 9.96], [6.0, 10.88, 1.8], [4.47, 8.61, 1.52], [6.02, 6.74, 7.83], [4.39, 4.01, 9.45], [9.13, 0.9, 8.46], [1.36, 0.36, 6.83], [8.78, 2.44, 5.78], [5.62, 9.52, 7.39], [8.99, 9.95, 8.07]]}}, "density": {"method": "The volume that VASP's r²SCAN+rVV10 gave after the learned potential's quench.", "known_error": "It was 4% from the measured density (root mean square) in 45 oxide glasses and dense films.", "g_per_cm3": 6.93}, "thermal_conductivity": {"method": "Calculated by the harmonic theory of Allen and Feldman, in r²SCAN+rVV10 without spin, by our plane-wave PAW DFT code. That relaxed the cell's atoms again at its volume, to 0.003 eV/Å, and found its force constants by perturbation theory, at 500 eV and Γ. They were interpolated to 4×4×4 wavevectors, with the long-ranged forces of the Born charges. A mode's diffusivity sums its couplings to the others by the heat flux, and we gave that sum's delta function a Gaussian's standard deviation of 0.86 meV, which is four spacings of the lower half of the modes. The modes have Bose–Einstein statistics, and the structure is frozen at every temperature. Anharmonicity, the long free paths of sound waves, any electrons' heat and a film's interfaces are left out.", "known_error": "It usually reads low, and it failed its check on films. For about 55 bulk oxide glasses at room temperature, it gave a median 0.8 of the measured value, and 0.65 to 1.1 for eight in ten. About a quarter of those were measured as diffusivities, which we multiplied by our own heat capacities. For 19 oxide and nitride films the median was 0.8 too, but that range was 0.5 to 1.6, and it predicted the changes between one laboratory's films no better than assuming none. In–Zn and In–Ga–Zn oxides read 0.45 to 0.75, and no oxide of Hf or Zr could be checked. Other temperatures are nearly unchecked, and the cold values can be much lower still, as Si₃N₄'s was at 100 K.", "cautions": ["Some of these results are doubtful; see the notes after them."], "at_300_k_w_per_m_k": 0.733, "along_x_y_and_z_at_300_k_w_per_m_k": [0.776, 0.721, 0.703], "by_temperature_w_per_m_k": {"100 K": 0.416, "150 K": 0.548, "200 K": 0.636, "250 K": 0.694, "300 K": 0.733, "400 K": 0.779, "500 K": 0.804, "600 K": 0.818}, "notes_on_the_results": {"cautions": ["In this cell, some interpolated modes away from Γ are imaginary, and are left out."]}}, "dielectric_response": {"method": "Perturbation theory in r²SCAN+rVV10 by our DFT code, on a shifted 2×2×2 mesh, with the ions' part from the harmonic modes at Γ. One soft mode can dominate that part in a cell.", "known_error": "These weren't themselves checked against measurements. In 356 oxide cells both constants were a median 2% above those of a method in VASP, whose static constant erred by about 25% against measured oxides. That one was 1.6 to 1.8 times too high for five of nine films with much La or Zr, and only 0.4 to 0.6 of the four highest measured constants, those of Nb₂O₅, SrTa₂O₆, LaLuO₃ and a bismuth borate.", "electronic_dielectric_constant": 4.18, "static_dielectric_constant": 24.0, "mean_born_charges_e": {"Hf": 4.46, "La": 4.09, "O": -2.55}}, "notes_on_the_results": {"remarks": ["2 of the 6 melts showed Bragg peaks at first, and ended amorphous only when cooled again, faster."]}, "run_times": ["r²SCAN+rVV10 relaxation, perturbation theory with a field and Allen–Feldman sums in our DFT code (98 atoms): 692 s on 16 vCPUs (AMD EPYC)."]}